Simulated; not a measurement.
{"title": "H₂O breaking the Si–O back bond of (*O)₂Si(OH)₂, with a second H₂O as the proton's relay, on α-cristobalite SiO₂(101) with 4.9 single silanols per nm² (after 1 H₂O)", "sort": "cleavage of a back bond", "process": "chemical etching, by neutral molecules or atoms in a vacuum, with no ions, light or solvent", "equation": "(*O)₂Si(OH)₂ + H₂O(g) + H₂O(g) → (*O)Si(OH)₃ + *OH + H₂O(g)", "notation": "A star marks an atom that is bound to the rest of the solid, a dot a dangling bond, and (g) one molecule or atom in the gas.", "surface": "α-cristobalite SiO₂(101) with 4.9 single silanols per nm². The surface had already been through (*O)₃Si(OH) + H₂O(g) → (*O)₂Si(OH)₂ + *OH. Each earlier step gave the lowest such product that a search found, whatever its barrier.", "molecules": ["H₂O, water"], "series": [{"series": "A molecule breaks one of a surface atom's bonds (the etchant: H₂O; the surface: α-cristobalite SiO₂(101) with 4.9 single silanols per nm²; the site: 1; the bond: to *O (a back bond); the atom's end groups: (OH)₂; the atom's bonds to the solid: 2; the earlier steps: 1 × H₂O)", "what_changes": "the proton's relay", "here": "H₂O"}, {"series": "A molecule breaks one of a surface atom's bonds (the etchant: H₂O; the proton's relay: H₂O; the atom's end groups: (OH)₂; the atom's bonds to the solid: 2; the earlier steps: 1 × H₂O; the kind of bond: one to the solid)", "what_changes": "the surface and its site, and where an atom has unlike bonds the one that breaks", "here": "α-cristobalite SiO₂(101) with 4.9 single silanols per nm²; site 1; (*O)₂Si(OH)₂; bond to *O (a back bond)"}, {"series": "A molecule breaks one of a surface atom's bonds (the etchant: H₂O; the proton's relay: H₂O; the surface: α-cristobalite SiO₂(101) with 4.9 single silanols per nm²; the site: 1; the atom's end groups at first: (OH); the kind of bond: one to the solid; the earlier steps' gas: H₂O)", "what_changes": "the number of earlier steps on that atom", "here": "1, (*O)₂Si(OH)₂, bond to *O (a back bond)"}], "method": {"slab": "The slab was cut from the bulk crystal, with two sheets of tetrahedra. Its lowest layers are held at the bulk's places, and their cut bonds are capped with H. Its top was annealed with the learned potential PET-MAD-S 1.6, and r²SCAN+rVV10 then chose among several forms. For this record DFT relaxed all but the 40 held atoms of the slab's 115 (Si₃₂H₁₈O₆₅), in a periodic cell of 12.86 by 12.86 Å at 99° (1.63 nm²) that is 25 Å high.", "dft": "Plane-wave PAW DFT, with a cutoff of 540 eV (around which the plane waves fade out), the Γ point alone, Gaussian smearing of 0.01 eV and a dipole correction. Each gas is one molecule in a box, at the same cutoff. Structures were converged on r²SCAN+rVV10's own forces, to 0.03 eV/Å unless a doubt says otherwise, by our optimiser, in which a learned potential only chooses the next point. Each energy is then a single point with a search for lower electronic states, magnetic ones included. The values in HSE06-D3(BJ), rev-vdW-DF2, RPBE and ωB97M-V are such single points on r²SCAN+rVV10's structures, and not those methods' own minima or saddles. RPBE has no dispersion term, so can put a state that dispersion binds, as it does a large adsorbed molecule, far too high.", "search": "Paths were searched with the potential PET-MAD (PET-MAD-S 1.6, learned from r²SCAN without spin), with D3(BJ) added. From 2 choices of reacting atoms it relaxed 218 poses with the bonds half made, tried to climb from 29 of them to saddles, and drove the bonds from 16 other starts, and found 36 paths, repeats included. 8 of the lowest paths were then tried in DFT. The record gives one that runs downhill from the gas if there is one, and otherwise the lowest, preferring those without side reactions. Each saddle has a negative curvature in DFT, and was followed down on both sides. A lower path, or another reaction altogether, may exist. Any barrier between the gas and the path's start wasn't searched for in DFT. Beside those counts, a second search from 40 new starts, with another learned potential, offered DFT two further paths. The path that is given came from it. The lowest product was also sought by a second search, from new starts. Adsorbed forms were then sought again, by 236 relaxations on PET-MAD, this time also keeping those in which a proton passes to a base. DFT relaxed none of the new forms.", "clusters": "A value “on a cluster” is the slab's in ωB97M-V, plus the named method's less ωB97M-V's on H10O6Si2, which is cut from each structure around the reacting atoms, with H on its 4 cut bonds. A gas is its own cluster. Those runs are the DFT code's, all-electron and scalar-relativistic, with the functionals in x2c-TZVPPall with added diffuse functions, and with no counterpoise correction. CCSD(T) is on restricted Hartree–Fock orbitals, with a frozen core and frozen natural orbitals, in x2c-TZVPPall, and MP2 adds the step to x2c-QZVPPall with diffuse functions, without extrapolating. Whatever the cluster leaves out, such as most of a molecule's binding by dispersion, stays the hybrid's. As a test of the cut, the change from r²SCAN+rVV10 to ωB97M-V in the barrier differs by 0.09 eV between cluster and slab, or 7% of that value. The lowest product has a cluster of its own, around its reacting atoms and any other changed bonds, which is cut from the surface before the step too. No test of that cut is given.", "zero_point_terms": "They are harmonic, from the vibrations of 14 atoms at and around the reacting bonds, with all the others held.", "warnings": "The optimiser's points go through the program's interface for dynamics, which can warn of a trajectory's energy whenever the search jumps to an unrelated structure. A real change of electronic state at a given structure shows against its single point, and is then listed as a doubt."}, "known_errors": ["Where 17 saddles from the same search were set against experiments, mostly for small molecules on silicon and metals, r²SCAN+rVV10's energy from the gas was off by 0.38 eV on average (70% of their mean size), and too low in 16. Against seven measured activation energies of eliminations from silanes, halodisilanes and germanes in the gas, r²SCAN+rVV10 with zero-point terms was off by 0.18 eV on average (8%), and missed our mark on the changes between like reactions (0.28 eV off, or about 100% of their mean size). On those molecules ωB97M-V (7%) and CCSD(T) (5%) met our marks. The highest step of one atom's removal didn't predict the measured activation energies of eight whole etches of Si and SiO₂, and missed our mark. Three of those, all by halogens or their atoms, had a stage for which no path to a stable product was found, and the other five were off by 0.8 eV on average (about 80%).", "In a random 44 steps with a whole barrier, a harder search from another seed moved that by a mean 0.04 eV (3%), and lowered no highest saddle by over 0.05 eV, but in two it found only a barrier 0.3 or 0.5 eV (5 or 48%) higher. Of eight with a partial or stray path, it lowered one by 1.05 eV (75% of those barriers' mean). Of 11 with no barrier, it gave a saddle in one. ", "Energies are electronic ones, extrapolated to no smearing, with no zero-point, thermal or entropy terms and no spin–orbit coupling. They hold for this slab and coverage, and the slab's size wasn't varied for this case.", "A lower adsorbed form may still lie nearby. ", "A surface that earlier steps prepared may not be in its lowest form. "], "doubts": ["Some of these results are doubtful; see the notes after them."], "reacting_bonds": {"mechanism_searched": "The reacting Si atom gains OH, and the O atom from which it parts gains H. The proton goes by way of a second H₂O, which takes it and gives up one of its own.", "site_and_mechanism": "by a relay", "bonds_to_form": ["Si81–O116", "O119–H117", "O85–H120"], "bonds_to_break": ["O116–H117", "O119–H120", "Si81–O85"]}, "outcome": "One saddle was found on the path.", "values": [{"quantity": "barrier", "definition": "The energy of the saddle less that of the adsorbed complex. The path itself starts 0.96 eV above the latter, and no barrier between those two was calculated.", "eV": {"r²SCAN+rVV10": 1.24, "CCSD(T) on a cluster": 1.41, "HSE06-D3(BJ)": 1.38, "rev-vdW-DF2": 1.26, "RPBE": 1.58, "ωB97M-V": 1.33}, "agreement": "The slab's 4 methods with dispersion span 0.14 eV, or 11% of r²SCAN+rVV10's value.", "zero_point_term_to_add_eV": {"r²SCAN+rVV10": -0.07}}, {"quantity": "saddle's energy from the gas", "definition": "The energy of the saddle less that of the reactants apart. It's negative where the saddle lies below the gas's level.", "eV": {"r²SCAN+rVV10": -0.2, "CCSD(T) on a cluster": 0.15, "HSE06-D3(BJ)": -0.01, "rev-vdW-DF2": -0.1, "RPBE": 0.88, "ωB97M-V": 0.06}, "agreement": "The slab's 4 methods with dispersion disagree on the sign, and span 0.26 eV, or 130% of r²SCAN+rVV10's value. RPBE, without dispersion, has the opposite sign to r²SCAN+rVV10. CCSD(T) on a cluster has the opposite sign to r²SCAN+rVV10.", "zero_point_term_to_add_eV": {"r²SCAN+rVV10": 0.19}}, {"quantity": "reverse barrier", "definition": "The energy of the saddle less that of the path's end.", "eV": {"r²SCAN+rVV10": 0.69, "CCSD(T) on a cluster": 0.83, "HSE06-D3(BJ)": 0.76, "rev-vdW-DF2": 0.68, "RPBE": 0.9, "ωB97M-V": 0.79}, "agreement": "The slab's 4 methods with dispersion span 0.11 eV, or 16% of r²SCAN+rVV10's value.", "zero_point_term_to_add_eV": {"r²SCAN+rVV10": -0.04}}, {"quantity": "adsorption energy", "definition": "The energy of the adsorbed complex less that of the reactants apart. It's negative where the gas binds, before it reacts. Only places near the reacting sites were searched.", "eV": {"r²SCAN+rVV10": -1.44, "CCSD(T) on a cluster": -1.26, "HSE06-D3(BJ)": -1.39, "rev-vdW-DF2": -1.36, "RPBE": -0.7, "ωB97M-V": -1.27}, "agreement": "The slab's 4 methods with dispersion agree on the sign, and span 0.17 eV, or 12% of r²SCAN+rVV10's value. RPBE, without dispersion, has the same sign as r²SCAN+rVV10.", "zero_point_term_to_add_eV": {"r²SCAN+rVV10": 0.26}}, {"quantity": "reaction energy", "definition": "The energy of the products apart less that of the reactants apart. It's negative where the step releases energy. The surface after was relaxed from this path's end, and may not be in its lowest form.", "eV": {"r²SCAN+rVV10": -0.21, "CCSD(T) on a cluster": -0.09, "HSE06-D3(BJ)": -0.13, "rev-vdW-DF2": -0.14, "RPBE": 0.26, "ωB97M-V": -0.13}, "agreement": "The slab's 4 methods with dispersion agree on the sign, and span 0.08 eV, or 38% of r²SCAN+rVV10's value. RPBE, without dispersion, has the opposite sign to r²SCAN+rVV10.", "zero_point_term_to_add_eV": {"r²SCAN+rVV10": 0.11}}, {"quantity": "reaction energy to the lowest product found", "definition": "The same equation's energy, to the lowest product of a separate search over sites and conformers, which a learned potential proposed and DFT relaxed. No path to that product was calculated. This case's series take this value. Its route or site: by a relay. In it Si81 is bonded to O113, O78, O105 and O116; O85 is bonded to H120 and Si61; O116 is bonded to H118 and Si81; H120 is bonded to O85.", "eV": {"r²SCAN+rVV10": -0.34, "CCSD(T) on a cluster": -0.19, "HSE06-D3(BJ)": -0.28, "rev-vdW-DF2": -0.29, "RPBE": 0.16, "ωB97M-V": -0.22}, "agreement": "The slab's 4 methods with dispersion agree on the sign, and span 0.12 eV, or 35% of r²SCAN+rVV10's value. RPBE, without dispersion, has the opposite sign to r²SCAN+rVV10."}, {"quantity": "reaction energy before anything leaves", "definition": "The energy of the path's end less that of the reactants apart.", "eV": {"r²SCAN+rVV10": -0.89, "CCSD(T) on a cluster": -0.68, "HSE06-D3(BJ)": -0.76, "rev-vdW-DF2": -0.78, "RPBE": -0.01, "ωB97M-V": -0.73}, "agreement": "The slab's 4 methods with dispersion agree on the sign, and span 0.16 eV, or 18% of r²SCAN+rVV10's value.", "zero_point_term_to_add_eV": {"r²SCAN+rVV10": 0.22}}, {"quantity": "desorption energy of what leaves", "definition": "The energy of the products apart less that of the path's end. It includes the surface's relaxation afterwards, and no barrier to it was searched for.", "eV": {"r²SCAN+rVV10": 0.68, "CCSD(T) on a cluster": 0.59, "HSE06-D3(BJ)": 0.63, "rev-vdW-DF2": 0.63, "RPBE": 0.28, "ωB97M-V": 0.6}, "agreement": "The slab's 4 methods with dispersion agree on the sign, and span 0.08 eV, or 12% of r²SCAN+rVV10's value. RPBE, without dispersion, has the same sign as r²SCAN+rVV10.", "zero_point_term_to_add_eV": {"r²SCAN+rVV10": -0.11}}], "rate_constants": {"about": "log₁₀ of rates in s⁻¹ over one saddle at one site, by harmonic transition-state theory. Each takes its method's energies, and r²SCAN+rVV10's quantum vibrations of the atoms that the zero-point terms cover, with those under 50 cm⁻¹ raised to that. The spread is that of the methods with dispersion. It isn't the whole error, since tunnelling, other paths, anharmonic motion and the other atoms' entropy are left out. None is given where a barrier is too low for the theory, or from a molecule that the method binds by under 3kT. They haven't been checked against measurements, and aren't rates of growth or etching.", "tables": [{"of": "From the adsorbed complex over the saddle. The molecule can desorb instead, so this doesn't rank gases by how readily they react.", "rates": [{"celsius": 25, "log10_per_second": {"r²SCAN+rVV10": -7.6, "CCSD(T) on a cluster": -10.5, "HSE06-D3(BJ)": -10.1, "rev-vdW-DF2": -8.0, "RPBE": -13.4, "ωB97M-V": -9.1}, "spread_in_decades": 2.9}, {"celsius": 250, "log10_per_second": {"r²SCAN+rVV10": 0.7, "CCSD(T) on a cluster": -1.0, "HSE06-D3(BJ)": -0.7, "rev-vdW-DF2": 0.5, "RPBE": -2.6, "ωB97M-V": -0.2}, "spread_in_decades": 1.7}, {"celsius": 600, "log10_per_second": {"r²SCAN+rVV10": 5.1, "CCSD(T) on a cluster": 4.1, "HSE06-D3(BJ)": 4.2, "rev-vdW-DF2": 4.9, "RPBE": 3.1, "ωB97M-V": 4.5}, "spread_in_decades": 1.0}]}, {"of": "Backwards from the path's end over the saddle. The molecule can desorb instead, so this doesn't rank gases by how readily they react.", "rates": [{"celsius": 25, "log10_per_second": {"r²SCAN+rVV10": 0.8, "CCSD(T) on a cluster": -1.5, "HSE06-D3(BJ)": -0.3, "rev-vdW-DF2": 1.1, "RPBE": -2.6, "ωB97M-V": -0.8}, "spread_in_decades": 2.6}, {"celsius": 250, "log10_per_second": {"r²SCAN+rVV10": 5.5, "CCSD(T) on a cluster": 4.2, "HSE06-D3(BJ)": 4.9, "rev-vdW-DF2": 5.6, "RPBE": 3.5, "ωB97M-V": 4.6}, "spread_in_decades": 1.4}, {"celsius": 600, "log10_per_second": {"r²SCAN+rVV10": 7.9, "CCSD(T) on a cluster": 7.1, "HSE06-D3(BJ)": 7.5, "rev-vdW-DF2": 8.0, "RPBE": null, "ωB97M-V": 7.4}, "spread_in_decades": 0.9}]}]}, "states": {"about": "All of these are r²SCAN+rVV10's, unless a key names another method. An atom's number is its place in the cell, and a bonded neighbour is any atom within about 1.3 times the sum of the covalent radii, which at a saddle can be a mere contact. Energies count from the surface before the step, with any arriving gas far away. An imaginary wavenumber is from DFT's curvature along a direction that the optimiser's model gave, so its size is a lower limit. Stiff vibrations are the harmonic ones above 1300 cm⁻¹, of the atoms around the reacting bonds alone. A slab's gap and edges are those of the whole thin slab at its k-points, surface states and underside included, so they aren't the material's own. Where a molecule has no bound empty level, its LUMO is a state of its box. The dipole is the whole cell's, and is positive where its positive end is on top.", "in_order": [{"state": "the surface before the step", "is": "a minimum", "lengths_Å": {"Si81–O85": 1.62}, "stiff_vibrations_per_cm": [3833, 3848], "bonded_neighbours_Å": {"Si81": "O105 1.61, O78 1.62, O85 1.62, O113 1.62", "O85": "Si61 1.61, Si81 1.62"}, "bader_charges_e": {"Si81": 3.35, "O85": -1.69}, "gap_eV": {"r²SCAN+rVV10": 6.6, "HSE06-D3(BJ)": 7.74}, "band_edges_from_the_vacuum_eV": {"r²SCAN+rVV10": {"highest_filled": -8.4, "lowest_empty": -1.8}, "HSE06-D3(BJ)": {"highest_filled": -9.33, "lowest_empty": -1.59}}, "dipole_e_Å": -0.31, "angles_deg": {"Si81–O85–Si61": 157}}, {"state": "the first arriving gas", "is": "a molecule of H₂O", "lengths_Å": {"O116–H117": 0.96}, "stiff_vibrations_per_cm": [1642, 3811, 3913], "bonded_neighbours_Å": {"O116": "H117 0.96, H118 0.96", "H117": "O116 0.96"}, "bader_charges_e": {"O116": -1.13, "H117": 0.57}, "homo_lumo_gap_eV": {"r²SCAN+rVV10": 7.22, "HSE06-D3(BJ)": 7.97}}, {"state": "the second arriving gas", "is": "a molecule of H₂O", "lengths_Å": {"O119–H120": 0.96}, "stiff_vibrations_per_cm": [1642, 3811, 3913], "bonded_neighbours_Å": {"O119": "H120 0.96, H121 0.96", "H120": "O119 0.96"}, "bader_charges_e": {"O119": -1.13, "H120": 0.57}, "homo_lumo_gap_eV": {"r²SCAN+rVV10": 7.22, "HSE06-D3(BJ)": 7.97}}, {"state": "the adsorbed complex", "is": "a minimum off the path, the lowest that was found with the gas whole, which may lie at another site", "energy_eV": -1.44, "lengths_Å": {"O119–H117": 3.4, "O116–H117": 0.99, "O119–H120": 0.97, "O119–H110": 1.58, "H117–O113": 1.72}, "stiff_vibrations_per_cm": [1636, 1647, 3361, 3541, 3671, 3748, 3807, 3841], "bonded_neighbours_Å": {"H110": "O106 1.00", "O113": "H115 0.97, Si81 1.64", "O116": "H118 0.96, H117 0.99", "H117": "O116 0.99", "O119": "H120 0.97, H121 0.98", "H120": "O119 0.97"}, "bader_charges_e": {"H110": 0.67, "O113": -1.44, "O116": -1.21, "H117": 0.64, "O119": -1.22, "H120": 0.61, "sum over the atoms from the gas": 0.05}, "gap_eV": {"r²SCAN+rVV10": 6.49, "HSE06-D3(BJ)": 7.62}, "dipole_e_Å": -0.07}, {"state": "the path's start", "is": "a minimum", "energy_eV": -0.48, "lengths_Å": {"Si81–O116": 1.79, "O119–H117": 1.46, "O85–H120": 2.61, "O116–H117": 1.05, "O119–H120": 0.97, "Si81–O85": 1.73}}, {"state": "the saddle", "is": "a saddle", "energy_eV": -0.2, "lengths_Å": {"Si81–O116": 1.71, "O119–H117": 1.06, "O85–H120": 1.47, "O116–H117": 1.42, "O119–H120": 1.06, "Si81–O85": 1.88}, "angles_deg": {"H117–O116–Si81": 120, "O85–Si81–O116": 85, "O116–H117–O119": 149, "H120–O119–H117": 90, "O119–H120–O85": 156, "Si81–O85–H120": 106}, "imaginary_wavenumber_per_cm": 245, "bonded_neighbours_Å": {"Si81": "O78 1.64, O105 1.64, O116 1.71, O113 1.78, O85 1.88", "O85": "Si61 1.62, Si81 1.88", "O116": "H118 0.96, Si81 1.71", "H117": "O119 1.06", "O119": "H121 0.97, H120 1.06, H117 1.06", "H120": "O119 1.06"}, "bader_charges_e": {"Si81": 3.35, "O85": -1.62, "O116": -1.4, "H117": 0.67, "O119": -1.19, "H120": 0.65}, "gap_eV": {"r²SCAN+rVV10": 6.26, "HSE06-D3(BJ)": 7.32}, "dipole_e_Å": 0.17}, {"state": "the path's end", "is": "a minimum", "energy_eV": -0.89, "lengths_Å": {"Si81–O116": 1.63, "O119–H117": 0.97, "O85–H120": 1.0, "O116–H117": 1.9, "O119–H120": 1.65, "Si81–O85": 2.88}, "stiff_vibrations_per_cm": [1638, 3064, 3544, 3606, 3818, 3827, 3828], "bonded_neighbours_Å": {"Si81": "O105 1.61, O78 1.62, O116 1.63, O113 1.67", "O85": "H120 1.00, Si61 1.62", "O116": "H118 0.98, Si81 1.63", "H117": "O119 0.97", "O119": "H121 0.96, H117 0.97", "H120": "O85 1.00"}, "bader_charges_e": {"Si81": 3.34, "O85": -1.51, "O116": -1.48, "H117": 0.62, "O119": -1.19, "H120": 0.66}, "gap_eV": {"r²SCAN+rVV10": 6.51, "HSE06-D3(BJ)": 7.55}, "dipole_e_Å": 0.17}, {"state": "the surface after the step", "is": "a minimum", "lengths_Å": {"Si81–O116": 1.62, "O85–H120": 0.96, "Si81–O85": 2.81}, "stiff_vibrations_per_cm": [3695, 3799, 3827, 3834], "bonded_neighbours_Å": {"Si81": "O105 1.61, O116 1.62, O78 1.62, O113 1.67", "O85": "H120 0.96, Si61 1.63", "O116": "H118 0.97, Si81 1.62", "H120": "O85 0.96"}, "bader_charges_e": {"Si81": 3.34, "O85": -1.46, "O116": -1.47, "H120": 0.63}, "gap_eV": {"r²SCAN+rVV10": 6.48, "HSE06-D3(BJ)": 7.55}, "band_edges_from_the_vacuum_eV": {"r²SCAN+rVV10": {"highest_filled": -7.92, "lowest_empty": -1.44}, "HSE06-D3(BJ)": {"highest_filled": -8.83, "lowest_empty": -1.28}}, "dipole_e_Å": 0.06}, {"state": "the leaving gas", "is": "a molecule of H₂O", "lengths_Å": {"O119–H117": 0.96}, "stiff_vibrations_per_cm": [1642, 3810, 3912], "bonded_neighbours_Å": {"H117": "O119 0.96", "O119": "H117 0.96, H121 0.96"}, "bader_charges_e": {"H117": 0.57, "O119": -1.13}, "homo_lumo_gap_eV": {"r²SCAN+rVV10": 7.22, "HSE06-D3(BJ)": 7.97}}]}, "structures": {"about": "Positions in Å of the reacting groups and the atoms that hold them, with the vacuum along +z. The minima and saddles are r²SCAN+rVV10's. The slab is periodic in its plane, so two bonded atoms may be printed a cell apart.", "the path's start": "Si61 7.27 14.22 11.88; O78 3.80 13.51 12.34; Si81 4.67 13.54 13.73; O85 6.19 13.71 12.92; O105 4.83 14.85 14.71; O113 3.22 13.06 14.66; O116 5.38 12.01 14.32; H117 6.41 11.91 14.45; H118 4.83 11.44 14.87; O119 7.84 11.99 14.71; H120 8.22 12.43 13.93; H121 8.30 11.14 14.78", "the saddle": "Si61 7.31 14.21 11.85; O78 3.90 13.50 12.30; Si81 4.62 13.44 13.77; O85 6.33 13.63 12.99; O105 4.88 14.75 14.73; O113 3.08 13.14 14.60; O116 5.21 11.93 14.33; H117 6.61 11.77 14.57; H118 4.54 11.36 14.69; O119 7.59 12.17 14.54; H120 7.27 12.92 13.87; H121 8.17 11.59 14.03", "the path's end": "Si61 7.52 14.03 11.82; O78 3.57 13.27 12.55; Si81 3.99 12.99 14.09; O85 6.57 13.18 12.81; O105 4.84 14.15 14.80; O113 2.57 13.00 14.97; O116 4.61 11.50 14.26; H117 6.38 11.44 14.95; H118 4.70 10.99 13.43; O119 7.29 11.81 14.93; H120 7.01 12.63 13.53; H121 7.87 11.04 14.91"}, "notes_on_the_results": {"doubts": ["The path's start lies 0.96 eV above the adsorbed complex. No path up to it was converged, so a higher saddle may lie there."]}, "run_times": ["search for the lowest product with the learned potential PET-MAD and D3(BJ), 3 runs (115 to 121 atoms): 441 to 684 s each on 16 vCPUs (AMD EPYC, Intel Xeon).", "r²SCAN+rVV10 relaxation, with the learned potential PET-MAD choosing the steps, 17 runs (112 to 121 atoms): 32 to 117 s each on 16 vCPUs (AMD EPYC, Intel Xeon).", "r²SCAN+rVV10 single point, with a search for lower electronic states, 20 runs (112 to 121 atoms): 34 to 149 s each on 16 vCPUs (AMD EPYC, Intel Xeon).", "r²SCAN+rVV10 relaxation of a molecule in the DFT code, with the learned potential PET-MAD choosing the steps, 2 runs (3 atoms): 9 to 12 s each on 8 vCPUs (AMD EPYC).", "r²SCAN+rVV10 single point of a molecule in the DFT code, with a search for lower electronic states, 2 runs (3 atoms): 13 to 14 s each on 8 vCPUs (AMD EPYC).", "relaxations with the learned potential PET-MAD and D3(BJ) (115 atoms): 717 s on 8 vCPUs (AMD EPYC).", "search for the step's paths with the learned potential PET-MAD and D3(BJ) (121 atoms): 5,269 s on 16 vCPUs (AMD EPYC).", "starts for a second search with the learned potential PET-MAD and D3(BJ) (121 atoms): 317 s on 8 vCPUs (AMD EPYC).", "searches for saddles and their ends with a learned potential, and not DFT (121 atoms): 162 s on one shared H100.", "single points on a second search's paths with the learned potential PET-MAD and D3(BJ) (121 atoms): 285 s on 4 vCPUs (AMD EPYC).", "r²SCAN+rVV10 search for saddles and their ends in the DFT code, with the learned potential PET-MAD choosing the steps (121 atoms): 807 s on 16 vCPUs (AMD EPYC).", "first guesses at the step's saddles with the learned potential PET-MAD and D3(BJ) (118 atoms): 386 s on 16 vCPUs (Intel Xeon).", "relaxations with a learned potential, and not DFT (118 atoms): 76 s on one shared H100.", "checks of the proposed structures with the learned potential PET-MAD and D3(BJ) (118 atoms): 29 s on 8 vCPUs (AMD EPYC).", "rev-vdW-DF2 single point, with a search for lower electronic states, 2 runs (115 to 118 atoms): 32 to 85 s each on 16 vCPUs (AMD EPYC, Intel Xeon).", "RPBE single point, with a search for lower electronic states, 2 runs (115 to 118 atoms): 20 to 64 s each on 16 vCPUs (AMD EPYC, Intel Xeon).", "HSE06-D3(BJ) single point, with a search for lower electronic states (118 atoms): 165 s on 16 vCPUs (AMD EPYC).", "ωB97M-V single point, with a search for lower electronic states (118 atoms): 511 s on 16 vCPUs (AMD EPYC).", "rev-vdW-DF2 single point of a molecule in the DFT code, with a search for lower electronic states, 2 runs (3 atoms): 9 to 11 s each on 8 vCPUs (AMD EPYC).", "RPBE single point of a molecule in the DFT code, with a search for lower electronic states, 2 runs (3 atoms): 6 to 7 s each on 8 vCPUs (AMD EPYC).", "HSE06-D3(BJ) single point of a molecule in the DFT code, with a search for lower electronic states, 2 runs (3 atoms): 10 to 11 s each on 8 vCPUs (AMD EPYC).", "ωB97M-V single point of a molecule in the DFT code, with a search for lower electronic states, 2 runs (3 atoms): 30 to 38 s each on 8 vCPUs (AMD EPYC).", "HSE06-D3(BJ) single point, with a search for lower electronic states (115 atoms): 16 s on one H200.", "ωB97M-V single point, with a search for lower electronic states (115 atoms): 23 s on one H200.", "rev-vdW-DF2 single points on 4 structures in the DFT code, with a search for lower electronic states (121 atoms): 130 s on 16 vCPUs (AMD EPYC).", "RPBE single points on 4 structures in the DFT code, with a search for lower electronic states (121 atoms): 72 s on 16 vCPUs (AMD EPYC).", "HSE06-D3(BJ) single points on 4 structures in the DFT code, with a search for lower electronic states (121 atoms): 49 s on one H200.", "ωB97M-V single points on 4 structures in the DFT code, with a search for lower electronic states (121 atoms): 89 s on one H200.", "r²SCAN+rVV10 force constants by finite differences in the DFT code, 5 runs (115 to 121 atoms): 277 to 533 s each on 16 vCPUs (AMD EPYC).", "r²SCAN+rVV10 force constants by finite differences in the DFT code, 2 runs (3 atoms): 32 to 35 s each on 8 vCPUs (AMD EPYC).", "search for adsorbed complexes with the learned potential PET-MAD and D3(BJ), 2 runs (121 atoms): 773 to 1,398 s each on 16 vCPUs (AMD EPYC, Intel Xeon).", "single points of a molecule or a capped cluster in HSE06-D3(BJ), ωB97M-V, r²SCAN+rVV10, in a triple-zeta basis, in the DFT code, 8 runs (3 to 18 atoms): 2 to 15 s each on 8 vCPUs (AMD EPYC, AMD EPYC 9755).", "CCSD(T) of a molecule or a capped cluster in a triple-zeta basis, with MP2 in a quadruple-zeta one, in the DFT code, 6 runs (12 to 18 atoms): 23 to 52 s each on 16 vCPUs (AMD EPYC, AMD EPYC 9755).", "CCSD(T) of a molecule or a capped cluster in a triple-zeta basis, with MP2 in a quadruple-zeta one, in the DFT code, 2 runs (3 atoms): 3 s each on 8 vCPUs (AMD EPYC)."]}